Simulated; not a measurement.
{"fragment": "CH2OH", "formula": "CH3O", "covered_by": "acac*, 3 in the cell, or 1.6 a nm²", "abbreviations": {"acac": "acetylacetonate, C5H7O2"}, "face": "Ir(211)", "about": "Part of a network of reactions for the thermal atomic layer deposition of Ir on itself. The slab was cut from the crystal at rev-vdW-DF2's lattice (a = 3.859 Å), and is 8.5 Å thick, with its lowest 50% of atoms held. It has (111) terraces three atoms wide, between (100) steps. In rev-vdW-DF2's tests of this slab with Cl, CO and an adatom, a finer k-mesh than the energies' moved an energy of adsorption by up to 0.008 eV (0.4%), a wider cell (where the site was the same) by 0.009 eV (0.5%), and more held layers by 0.02 eV (1.2%), where the percentages are of those energies' mean size.", "method": "Plane-wave PAW DFT in our DFT code. rev-vdW-DF2 made the structures and vibrations, from starts that learned potentials proposed, and r²SCAN+rVV10, optB88-vdW and RPBE are single points on those structures. optB88-vdW is close kin to rev-vdW-DF2, so their agreement shows little. RPBE has no dispersion, so it binds large fragments too weakly, to the slab and to each other. A star marks what is adsorbed. Energies are electronic, with no zero-point energy unless they say so. PET-MAD ran with D3 dispersion. The slab is Ir120, with its lowest 60 atoms held, in a cell of 1.82 nm² by 27.5 Å, with a dipole correction. Its k-mesh is 2×2 shifted for structures and 2×2 shifted for energies, which are extrapolated from a Gaussian smearing of 0.2 eV. Each energy had a search for lower electronic states. rev-vdW-DF2's also tested for a magnet, and the other methods have spin only where it found one. In a bond or a structure the slab's atoms are marked (s) and the layer's (l), and z is from the slab's highest atom under the layer alone. Atoms count as bonded within 1.22 times the sum of their covalent radii plus 0.1 Å, and hollows of different stacking aren't told apart. Wavenumbers are with the slab held still, so by the reduced mass the stretch of a bond to one of its atoms is too low, by up to about half where that atom is much the lighter. The layer is held still too, so the stretch of a heavy atom's bond to one of its light atoms can be several times too low. The layer's copies are spectators, and whatever the equation names is added to them. Every structure has that same count, which stay whole on the slab but are arranged anew, and its energy is taken against the layer alone, as its own search arranged it, which needn't be the lowest way. What is added can squeeze the spectators into the rest of a small cell, which can cost more than on a wide face at this coverage. Only a metal atom that is added, bare or in a complex, may bond to spectators, and not if one of its ligands is their like. Any other bond to one counts as another species, and so as another step. Whether such a layer would form, or last at a process's temperature, isn't tested here.", "the_layer_alone_in_rev-vdW-DF2": {"copies_by_their_bonds": {"C to 1 Ir (×2); O to 1 Ir (×2)": 2, "C to 1 Ir (×3); O to 1 Ir (×2)": 1}}, "known_errors": ["Against 9 binding energies of H, O and small molecules on Ru, Rh and Ir, derived from measurements, the mean absolute error was 0.33 eV (29% of the mean size) in rev-vdW-DF2, 0.49 (43%) in r²SCAN+rVV10, 0.33 (29%) in optB88-vdW and 0.29 (25%) in RPBE. In rev-vdW-DF2, all of them were too strong. RPBE's error is mostly that of NH₃ and two alkanes, which it binds too weakly or not at all. In rev-vdW-DF2, 7 differences between them of over 0.2 eV (0.61 on average) were 25% off, and 100% had the right sign. So rev-vdW-DF2 missed our pass mark (0.2 eV and 25%, with differences under 50% off and 85% right in sign). Trends between faces are barely tested. No measured case had a halogen, a precursor or a large ligand, or was on Mo or a compound.", "That check is of clean faces. Among spectators only two values were checked, water's binding among O on Ru and CO's barrier to burning among O on Rh (with 0.44 of a layer, against the measured 0.5), and the mean absolute error was 0.18 eV (20% of the mean size) in rev-vdW-DF2, 0.33 (37%) in r²SCAN+rVV10, 0.18 (21%) in optB88-vdW and 0.27 (30%) in RPBE. These are too few for a pass.", "A lower arrangement may exist. A fragment that is no step's reactant has seldom had such a start.", "Of 161 random states and tops on covered faces, a search twice as long from another seed found one lower by over 0.1 eV for 29 (18%), by 1.12 eV at most, and only a higher one for 25. It found one for 1 of the 2 that had none.", "In 14 random cases with no spin in the narrower cells, VASP's r²SCAN+rVV10 gave the saddles' heights over their two ends within 0.008 eV of this program's on average (1.0% of their mean size), and 0.04 eV at worst."], "search": "The learned potential PET-MAD relaxed 66 starts, and then 32 changes to the lowest. Some were set aside, as it bonded to a spectator (9 starts); a spectator broke up (1 start). Another learned potential relaxed the lowest again. DFT relaxed 4 of the proposed structures.", "reaction": "CH4(g) + H2O(g) → CH2OH* + 1.5 H2(g)", "its_energy_eV": {"covered": {"rev-vdW-DF2": 0.28, "r²SCAN+rVV10": 0.21, "optB88-vdW": 0.27, "RPBE": 1.14, "range": "0.93 eV, 196% of their mean size (0.07 eV without RPBE)", "signs": "agree"}, "clean": {"rev-vdW-DF2": 0.23, "r²SCAN+rVV10": 0.16, "optB88-vdW": 0.24, "RPBE": 1.02}}, "rise_from_the_clean_face_eV": {"rev-vdW-DF2": 0.05, "r²SCAN+rVV10": 0.05, "optB88-vdW": 0.03, "RPBE": 0.12, "range": "0.09 eV, of values near zero (0.02 eV without RPBE)", "signs": "too near zero to tell"}, "in_rev-vdW-DF2": {"bonded": "C to 1 Ir; O to 1 Ir", "bonded_on_the_clean_face": "C to 1 Ir; O to 1 Ir", "bonds_to_the_slab_Å": {"C1–Ir(s)": [2.06], "O4–Ir(s)": [2.25]}, "own_bonds_Å": {"C1–H2": 1.1, "C1–H3": 1.1, "C1–O4": 1.47, "O4–H5": 0.99}, "bader_charge_e": -0.08, "bader_charges_e": {"C1": 0.24, "H2": 0.05, "H3": 0.07, "O4": -1.0, "H5": 0.56}, "work_function_eV": {"the_layer_alone": 4.23, "with_it": 4.12}, "wavenumbers_cm-1": "86 152 173 312 533 630 671 811 1067 1147 1282 1382 2941 3021 3383", "to_the_nearest_spectators_Å": ["H3–O(l) 2.57", "H5–H(l) 3.36", "C1–O(l) 3.94"], "structure_Å": "C1 0.00 0.00 1.69; H2 -0.72 0.04 2.52; H3 0.82 0.72 1.81; O4 0.55 -1.37 1.71; H5 1.45 -1.33 1.31; Ir(s) -1.06 0.31 -0.05; Ir(s) -0.48 -2.32 -0.05; O(l) 2.56 2.55 1.33; H(l) 3.99 -3.34 2.17; O(l) -1.07 3.79 1.80"}, "notes": ["Some of the clean face's values are from a cell of another width."], "doubts": ["Some of these results are doubtful; see the notes after them."], "notes_on_the_results": {"doubts": ["In rev-vdW-DF2 1 of 4 starts of CH2OH* on the clean face didn't stay as they were. The lowest of those became CHOH* + H*, 0.53 eV below the given state, which may be short-lived."]}, "run_times": ["a search for a fragment's layers with the learned potential PET-MAD (260 atoms): 10,130 s on 16 vCPUs (AMD EPYC).", "anneals by molecular dynamics, and relaxations with a learned potential, and not DFT (162 atoms): 131 s on one shared H100.", "relaxations with a learned potential, and not DFT, 2 runs (162 to 167 atoms): 2 s each on one shared H100.", "rev-vdW-DF2 relaxation of a slab in our DFT code, 8 runs (162 to 167 atoms): 520 to 2,894 s each on 16 vCPUs (AMD EPYC, Intel Xeon).", "rev-vdW-DF2 single point on a slab in our DFT code, with a search for lower electronic states, 4 runs (162 to 167 atoms): 196 to 1,807 s each on 16 vCPUs (AMD EPYC, Intel Xeon).", "a search for a fragment's poses with the learned potential PET-MAD (125 atoms): 236 s on 16 vCPUs (AMD EPYC).", "a search for a fragment's poses among spectators with the learned potential PET-MAD (167 atoms): 1,167 s on 16 vCPUs (Intel Xeon).", "r²SCAN+rVV10 single point on a slab in our DFT code, with a search for lower electronic states, 2 runs (162 to 167 atoms): 307 to 373 s each on 16 vCPUs (AMD EPYC).", "optB88-vdW single point on a slab in our DFT code, with a search for lower electronic states, 2 runs (162 to 167 atoms): 94 to 160 s each on 16 vCPUs (AMD EPYC).", "RPBE single point on a slab in our DFT code, with a search for lower electronic states, 2 runs (162 to 167 atoms): 88 to 101 s each on 16 vCPUs (AMD EPYC).", "rev-vdW-DF2 force constants of an adsorbate by finite differences in our DFT code (167 atoms): 1,401 s on 16 vCPUs (AMD EPYC)."]}